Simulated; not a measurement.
{"formula": "Ba2PbNpO6", "space_group": "C2/m", "property": "effective masses", "method": {"name": "r²SCAN without spin–orbit coupling or phonons, as the bare bands' conductivity masses, averaged over each edge's carriers at 300 K", "program": "The DFT code and BoltzTraP2 26.3.1"}, "notes": ["A carrier's mass is the harmonic mean over directions.", "The distance to the next band is the least at one k-point, among the states within 0.1 eV of the edge.", "The moments are held in their order, which a real crystal may have lost at 300 K. Another order, even of nearly the same energy, can halve or double a heavy mass.", "In reality an actinide's 5f bands are much changed by spin–orbit coupling and by correlation, which are left out, so the figures for any edge that is made of them are only a rough guide.", "The remaining notes are on the crystal's structure and ground state.", "A partly filled 5f shell has several states in r²SCAN, and a calculation can end in one that is up to 0.1 eV per atom above the lowest, with another gap and another ranking of the magnetic orders.", "The ground state's moments on neptunium are the spins alone, without the orbital moments that spin–orbit coupling brings. The real moments on neptunium, and their order, may be quite different, or they may vanish.", "r²SCAN puts the filled 5f levels of neptunium too high and the empty ones too low, so the real gap may be much wider than r²SCAN's, as it was by 1.5 to 2 eV in our tests of three dioxides.", "With spin–orbit coupling a gap in r²SCAN is usually too narrow, so it needn't be nearer the real one than the gap without.", "r²SCAN can choose the wrong magnetic order, or give one to a crystal that really has none."], "caution": "Some of these results are doubtful; see the notes after them.", "values": {"electron_mass_mₑ": 3.2, "electron_masses_by_direction_mₑ": {"along b": 2.1, "at 16° from a": 3.4, "at 16° from the normal to the ab plane": 5.6}, "electron_density_of_states_mass_mₑ": 2.7, "effective_density_of_conduction_states_at_300_K_per_cm3": 1.1e+20, "distance_to_the_next_conduction_band_of_its_spin_eV": 0.07, "hole_mass_mₑ": 4.0, "hole_masses_by_direction_mₑ": {"along b": 2.7, "normal to the ab plane": 3.0, "along a": 28}, "hole_density_of_states_mass_mₑ": 4.6, "effective_density_of_valence_states_at_300_K_per_cm3": 2.5e+20, "distance_to_the_next_valence_band_of_its_spin_eV": 0.03}, "structure": {"cell": {"a": 10.768, "b": 6.217, "c": 6.346, "beta": 124.96}, "sites": [["Ba", "4i", 0.2484, 0, 0.736], ["Pb", "2a", 0, 0, 0], ["Np", "2d", 0, 0.5, 0.5], ["O", "4i", 0.2774, 0, 0.1821], ["O", "8j", 0.0554, 0.2679, 0.3321]], "relaxed_in": "r²SCAN", "starting_structure": "a calculated one from the Alexandria database"}, "ground_state": {"method": "r²SCAN", "program": "dft", "energy_above_hull_meV_per_atom": 24, "magnetic_order": "antiferromagnetic"}, "notes_on_the_results": {"notes": ["The magnetic cell is twice as large as the crystal's primitive cell. That folds the bands, so the next band can be the same one, brought from another wavevector."], "on_the_method": {"known_error": "We have no test on magnets or on bands as narrow as its electrons' and holes', whose masses depend strongly on the functional, and whose real carriers often hop as small polarons."}}, "run_times": {"this_property": ["r²SCAN single point with band energies, 5 runs (20 atoms, 108 k-points, spin-polarised): from 47 s (bands at 10 k-points) to 3.2 min (bands at 320 k-points) on 16 vCPUs, summing to 9.0 min.", "BoltzTraP2, band interpolation and Boltzmann transport (20 atoms, 20 bands, 325 irreducible k-points): 9 s on 4 vCPUs (AMD EPYC).", "Together these used 2.4 vCPU-hours."]}}